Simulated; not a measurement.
{"formula": "CsAu2F7", "space_group": "C2/c", "property": "point defect", "of": {"defect": "interstitial F"}, "method": {"name": "r²SCAN supercell at one k-point, searched from several starting structures in PBEsol, corrected for its size, and set against HSE06's band edges", "program": "VASP 6.6.1, with our DFT code for the band edges and the permittivity, and pydefect 0.10.1 for the correction"}, "notes": ["Charges from +1 to −1 were calculated, in a supercell of 80 atoms whose images lie 11.5 Å apart. There, at one mean-value k-point, away from Γ, VASP relaxed nine defect structures with PBEsol, and then, with r²SCAN, the best at each charge that the defect held. A relaxation stops, often at its first step in the second functional, once it is predicted to gain under 4 meV more in the first or 8 meV in the second, and that gain is counted. One that runs out of steps may have up to 50 meV left. The size correction (after Kumagai and Oba) uses a static permittivity of 4.0 to 5.3 by axis.", "The band edges are HSE06's, by our DFT code, 4.0 eV apart. Aligned by the mean electrostatic potential, HSE06's valence-band top lies 1.06 eV below r²SCAN's, and its conduction-band bottom 0.64 eV above r²SCAN's, whose gap is 2.30 eV with the supercell's settings. These values leave out spin–orbit coupling, which narrows the ground state's gap by 0.13 eV. Unless it is said below, a deep level stays put while those edges move, so its depth changes by that edge's shift.", "Only its likeliest places were calculated, so a lower one may have been missed. Only the nearest neighbours are listed, so longer bonds may be left out.", "The remaining notes are on the crystal's structure and ground state.", "In our tests on compounds of Rh, Ir, Pd, Pt or Au with oxygen or a halogen, the gap in r²SCAN was typically 30 to 50% narrower than HSE06's, which may itself be too wide.", "With spin–orbit coupling a gap in r²SCAN is usually too narrow, so it needn't be nearer the real one than the gap without."], "caution": "Some of these results are doubtful; see the notes after them.", "structure": {"cell": {"a": 11.452, "b": 10.803, "c": 7.464, "beta": 125.14}, "sites": [["Cs", "4e", 0, 0.193, 0.25], ["Au", "8f", 0.1868, 0.3999, 0.8533], ["F", "4e", 0, 0.6805, 0.25], ["F", "8f", 0.1322, 0.0333, 0.0486], ["F", "8f", 0.1421, 0.453, 0.4478], ["F", "8f", 0.2328, 0.2509, 0.7628]], "relaxed_in": "r²SCAN", "starting_structure": "a calculated one from the Materials Project"}, "values": {"stable_charges": null, "transition_levels": null, "formation_energy_with_fermi_level_at_valence_band_top_eV": null, "formation_energy_with_fermi_level_in_mid_gap_eV": null}, "ground_state": {"method": "r²SCAN", "program": "our DFT code", "energy_above_hull_meV_per_atom": 0, "magnetic_order": "none"}, "notes_on_the_results": {"notes": ["The defect's levels aren't settled, since at a charge of +1 a run didn't finish or didn't settle.", "The study goes on without counting those runs of the defect, so none of the numbers below is settled. As the Fermi level rises through the gap, the defect's charge goes from +1 to 0, then −1. (+1/0) isn't settled: it comes out 0.37 eV above the valence-band top and 3.64 eV below the conduction-band bottom, but would move towards the trapped hole's level by as much as that one is too deep. The crossing (+1/−1) doesn't depend on that, and lies 1.25 eV above the valence-band top. (0/−1) lies 2.12 eV above the valence-band top and 1.88 eV below the conduction-band bottom: its hole traps itself on a single Au (one with 4 F neighbours). That comes from the closed shell's own orbital, counted from the band edge, which avoids the self-interaction that spreads such a carrier. This level moves with that edge, so HSE06's shift is no part of its depth. A missing state could only deepen the acceptor level.", "At a charge of −1, it has 1 Au at 1.95 Å, and one F atom has moved 1.5 Å away from it. At a charge of +1, it has 2 Au at 2.08 to 2.18 Å, and one F atom has moved 1.4 Å away from it. At a charge of 0 the defect has the trapped hole. 47% of its orbital is on one Au, with 36% in all on three F and 10% on another Au nearby. The first Au's 4 bonds to F, of 1.94 Å, shorten by between 0.01 and 0.04 Å.", "Formation energy, not settled: 0.46 eV with the Fermi level in mid-gap (0.09 eV at the valence-band top and −1.42 eV at the conduction-band bottom), under the conditions of growth that favour the defect most, with a chemical potential, counted from the element at 0 K, of −1.09 eV for F, in equilibrium with F₂ gas at 1000 K and 1 bar. Under the conditions that favour it least, it costs 0.42 eV more. Where the energy is below zero, the defect would form until it had moved the Fermi level.", "At a charge of 0 the defect can capture an electron from the conduction-band bottom, which frees 1.88 eV. Its luminescence isn't settled, since its levels aren't, so these numbers are only for information. The atoms then move, by 6.5 amu^½ Å in mass-weighted distance, and give 0.80 eV to phonons, so the emission peaks at 1.08 eV. Of that relaxation, 0.29 eV is the correction for the cell's size, mostly for the ions' polarisation beyond it. The motion and its forces are only those within the cell. By the forces that set off that motion, the phonons' mean energy is 41 meV, and so the Huang–Rhys factor is 20. That makes the band 0.43 eV wide at half its height in the cold, and 0.53 eV at 300 K. The two states' parabolas cross 0.36 eV up, which is the classical barrier to capture without light. Any error in HSE06's gap passes into these energies.", "At a charge of +1 at least one starting structure didn't settle, or rearranged the whole cell, and is left out."], "on_the_method": {"known_error": "This sort of defect wasn't checked systematically, but donors' levels deeper than 0.1 eV were 0.4 eV from measured ones on average, and anion vacancies' 0.6 eV; formation energies were 0.5 eV off for Schottky and Frenkel pairs, nearly all in halides, and a like calculation of neutral oxygen vacancies was 0.8 eV off."}}, "run_times": {"this_property": ["Our DFT code, r²SCAN single point (20 atoms, 3×3×3 k-mesh): 12 s on 4 vCPUs (Intel Xeon).", "Our DFT code, HSE06 single point with band energies (20 atoms, 3×3×3 k-mesh, bands at 6 k-points): 2.6 min on 16 vCPUs (AMD EPYC).", "Our DFT code, r²SCAN single point with band energies (20 atoms, 48 k-points, bands at 4 k-points): 27 s on 4 vCPUs (Intel Xeon).", "Our DFT code, r²SCAN DFPT Γ-point phonons, permittivity and Born charges with their ground state (20 atoms, 45 k-points, further k-points of its own for the field's response): 76 s on 16 vCPUs (AMD EPYC).", "pydefect, finite-size charge corrections, 14 runs: 2 to 6 s each on 4 vCPUs (Intel Xeon), summing to 45 s.", "Its runs, timed or not, include those on the perfect crystal, and any on an element, but not those behind its hull of competing phases."]}}